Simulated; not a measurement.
{"formula": "SnTa(PO4)3", "space_group": "R3c", "property": "electronic permittivity and Born charges", "method": {"name": "HSE06 perturbation theory, with the ions held, on the structure from r²SCAN", "program": "dft", "known_error": "In our tests of HSE06 on 19 crystals without moments, the electronic permittivity was typically 2% from the measured one, and at worst 35% too low."}, "notes": ["The indices and the reflectance, at normal incidence, hold well below the gap and above the vibrations, and the polarisability is by Clausius and Mossotti's relation. A single permittivity is a mean over directions, and the single index and the reflectance follow from the mean electronic permittivity. The principal indices are listed lowest first, and the birefringence is their spread.", "Tensors have x along a and y in the plane of a and b, and a Born tensor is that of the atom at its site's listed position, with a row for each direction of the field. An element's sites are numbered in the structure's order.", "The values leave out spin–orbit coupling.", "The remaining notes are on the crystal's structure and ground state.", "In a wide-gap oxide of Ti, V, Nb, Ta, Mo or W, the gap in r²SCAN is typically 0 to 15% below the measured edge of absorption, by our tests."], "caution": "Some of these results are doubtful; see the notes after them.", "structure": {"cell": {"a": 8.667, "c": 22.494}, "sites": [["Sn", "6a", 0, 0, -0.0002], ["Ta", "6a", 0, 0, 0.212], ["P", "18b", 0.002, 0.2861, 0.1046], ["O", "18b", 0.0377, 0.2012, 0.7609], ["O", "18b", 0.0401, 0.2094, 0.0498], ["O", "18b", 0.1566, 0.4716, 0.1138], ["O", "18b", 0.1674, 0.4683, 0.826]], "relaxed_in": "r²SCAN", "starting_structure": "a calculated one from the Materials Project"}, "values": {"electronic_permittivity": 2.74, "refractive_index": 1.65, "principal_refractive_indices": [1.641, 1.661, 1.661], "birefringence": 0.02, "reflectance_below_the_gap": 0.061, "electronic_polarisability_Å3_per_formula_unit": 21.3, "electronic_permittivity_tensor": [[2.76, 0, 0], [0, 2.76, 0], [0, 0, 2.69]], "born_charges_e": [{"site": "Sn", "mean": 4.57, "tensor": [[4.62, -0.17, 0], [0.17, 4.62, 0], [0, 0, 4.47]]}, {"site": "Ta", "mean": 6.83, "tensor": [[6.85, 0.13, 0], [-0.13, 6.85, 0], [0, 0, 6.8]]}, {"site": "P", "mean": 4.3, "tensor": [[4.56, -0.35, 0.67], [-0.47, 4.24, -0.27], [1.2, 0.09, 4.09]]}, {"site": "O1", "mean": -2.32, "tensor": [[-1.4, 1.0, 0.49], [1.11, -3.78, -1.35], [0.68, -1.57, -1.76]]}, {"site": "O2", "mean": -1.76, "tensor": [[-1.53, 0.5, 0.53], [0.48, -1.66, -0.72], [0.38, -0.65, -2.1]]}, {"site": "O3", "mean": -1.85, "tensor": [[-1.39, -0.67, -0.34], [-0.64, -2.79, -0.55], [-0.5, -0.82, -1.37]]}, {"site": "O4", "mean": -2.16, "tensor": [[-1.42, -0.68, -0.73], [-0.8, -2.46, -1.59], [-0.72, -1.42, -2.61]]}]}, "ground_state": {"method": "r²SCAN", "program": "dft", "energy_above_hull_meV_per_atom": 0, "magnetic_order": "none"}, "notes_on_the_results": {"notes": ["The structure's stability wasn't tested in HSE06. In r²SCAN a vibration at Γ is imaginary, at 48i cm⁻¹."]}, "run_times": {"this_property": ["HSE06 single point (34 atoms, 9 k-points): 39 s on 16 vCPUs (Intel Xeon).", "HSE06 DFPT permittivity and Born charges with their ground state (34 atoms, 9 k-points, further k-points of its own for the field's response): 76 s on 32 vCPUs (Intel Xeon).", "Together these used 51 vCPU-minutes."]}}